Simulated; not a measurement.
{"formula": "FrSm2CuS4", "space_group": "Cmcm", "property": "refractive index and optical absorption", "method": {"name": "r²SCAN+rVV10 by independent particles, moved to HSE06's gap, without excitons, local fields, phonons or spin–orbit coupling", "program": "our DFT code", "known_error": "We have no test with 4f electrons held in the core, and in our tests on 54 other crystals with direct gaps over 1.2 eV, it missed the refractive index measured below the gap by 3% on average."}, "notes": ["The 4f electrons of Sm are held in the core, so every transition from or to them is missing, and the real crystal can absorb light below these onsets.", "The onsets share the error of HSE06's gap. In our tests on 80 compounds of Cu or Ag, HSE06 missed the measured gap by 0.35 eV on average, and was usually too narrow.", "Coordinates of k are in the reciprocal axes of the conventional cell.", "The remaining notes are on the crystal's structure and ground state.", "Nearly all the compounds of Fr from which the hull is built are copies of like elements' compounds, so a missing competing phase is likelier than usual.", "Sm is calculated as trivalent, with its 4f electrons held in the core, so their moment and levels are left out. Its PAW file is pslibrary's, regenerated with an added f projector that was set by agreement with VASP.", "Sm's empty 4f level may really lie below the conduction band, and narrow the gap.", "r²SCAN+rVV10 puts Cu's and Ag's filled d levels too high, so such a compound's gap is typically 0.6 to 1.1 eV too narrow, and can close.", "The ground state's values with spin–orbit coupling are our DFT code's without it, plus the changes that VASP finds in r²SCAN, since our DFT code can't add it with our PAW files that hold 4f electrons in the core."], "caution": "Some of these results are doubtful; see the notes after them.", "structure": {"cell": {"a": 4.056, "b": 14.329, "c": 13.975}, "sites": [["Fr", "4c", 0, 0.1034, 0.25], ["Sm", "8f", 0, 0.3657, 0.0599], ["Cu", "4c", 0, 0.8306, 0.25], ["S", "4a", 0, 0, 0], ["S", "4c", 0, 0.4137, 0.25], ["S", "8f", 0, 0.2558, 0.6078]], "relaxed_in": "r²SCAN+rVV10", "starting_structure": "a guess, made by putting other elements into another crystal's structure, with its cell estimated from like compounds, by learned potentials and a fit to DFT's volumes"}, "values": {"refractive_index_at_long_wavelengths": 2.41, "electronic_permittivity": 5.82, "refractive_index_at_589_nm": 2.57, "refractive_index_at_589_nm_by_polarisation": {"along a": 2.59, "along b": 2.46, "along c": 2.66}, "birefringence_at_long_wavelengths": 0.126, "birefringence_at_589_nm": 0.205, "abbe_number": null, "onset_of_direct_absorption_at_1_per_μm_eV": 3.17, "onset_above_band_gap_eV": 1.37, "onset_of_direct_absorption_at_10_per_μm_eV": 3.4, "direct_absorption_at_589_nm_per_μm": 0.64, "efficiency_of_an_ideal_solar_cell_0.5_μm_thick_by_direct_absorption_percent": 11.5}, "ground_state": {"method": "r²SCAN+rVV10", "program": "our DFT code", "energy_above_hull_meV_per_atom": 0, "magnetic_order_without_4f_moments": "none"}, "notes_on_the_results": {"notes": ["Every transition is moved up by 0.76 eV, which makes the least direct gap 1.84 eV, as in HSE06. The band gap in HSE06 is 1.80 eV, and without phonons nothing is absorbed between the two.", "The transition across r²SCAN+rVV10's least direct gap, at the zone-boundary point k = (0, 1, 0), is forbidden or nearly so: its Kane energy 2|p|²/m is under 0.01 eV. The first transition at that point whose mean Kane energy is 1 eV or more lies 1.94 eV higher.", "Direct absorption that is under 1 per μm, but can still matter in a thick piece, begins at the least direct gap of 1.84 eV.", "Some polarisation reaches 1 per μm at 1.94 eV, but from 2.32 to 3.13 eV none does, and only at 3.28 eV do they all. By axis, it is first reached at 3.21 eV along a, 1.94 eV along b and 3.28 eV along c. In between, the strongest absorption falls back to 0.61 per μm, at 3.04 eV.", "Up to 9 eV, the mean ε₂, smoothed by 0.1 eV, has peaks of 6.7 at 3.9 eV, 6.5 at 7.3 eV and 6.6 at 8.3 eV.", "Light of 589 nm lies above the direct gap, so the index there is the real part of a complex one, which we haven't tested and which can change fast with the wavelength. The mean index rises by 0.0918 from 656 to 486 nm, for an Abbe number of 17.1, which doesn't count, since the crystal absorbs at or near those wavelengths.", "Sunlight (AM1.5G) offers 19.6 mA/cm² above the band gap of 1.80 eV, of which a film 500 nm thick on a mirror, with no reflection at its front, absorbs 8.4. With only the radiative loss of a perfect absorber with that gap, a film's efficiency would be 11.5%.", "A weaker band lies below the main absorption, and the onset at 1 per μm may be either's."]}, "run_times": {"this_property": ["Our DFT code, HSE06 single point with band energies (16 atoms, 40 k-points, bands at 3 k-points): 7.5 min on 32 vCPUs (Intel Xeon).", "Our DFT code, r²SCAN+rVV10 single point with independent-particle optics, 2 runs (16 atoms, 48 k-points): 3.2 min (1 k-point for the optics, 45 empty bands) and 20 min (94 empty bands, k·p interpolation between the k-points) on 4 vCPUs (Intel Xeon).", "Together these used 5.5 vCPU-hours."]}}